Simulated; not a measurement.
{"what": "Modifying a surface, as before an etch: added HBr, on a rearranged form of bare monoclinic HfO₂(001)", "coverage": "6 HBr molecules in the cell, which is 5.7 per nm², or 3/2 for each (1×1) cell of the unreconstructed face", "series": "The coverage changes, through 1, 3, 6, 9 and 12 in the cell.", "method": "Plane-wave PAW DFT in our DFT code, with a smooth cutoff centred on 570 eV, a Γ-centred 2×2 mesh, a dipole correction, and Gaussian smearing of 0.02 eV, extrapolated to zero. Slabs and gases were relaxed in r²SCAN+rVV10. RPBE, rev-vdW-DF2 and HSE06 are single points on the r²SCAN+rVV10 structures and lattice, and of those only rev-vdW-DF2 has dispersion. The cell keeps the untreated lattice, so a modified layer can be strained. Energies have no zero-point, thermal or spin–orbit terms, and none is a barrier. Each slab's energy had a search for lower electronic states, spin-polarised ones included (a lighter one in HSE06). Each gas is the lowest of a few shapes, in each functional's own lowest spin, which needn't be the measured ground state.", "starting_surface": "Hf₃₂O₆₄, over 105.5 Å². The slab was cut from the bulk crystal, with 4 trilayers, of which the lowest is held. Its back is bare and relaxed. All that, and any count in its name, describes the surface as it was first made. A further search with nothing added, on learned potentials and then in DFT, found a rearranged form, which is the start here. Its energy against the first, in eV a cell, is -0.35 in r²SCAN+rVV10, -0.07 in RPBE and -0.15 in rev-vdW-DF2. Back bonds broken: 2 Hf–O. New ones: 2 Hf–O. A real surface needn't have this form.", "search": "Basin hopping with short anneals, on the learned potentials PET-MAD-XS and PET-MAD-S (1.6), which have no spin, tried 13,540 structures, with the added atoms on the surface, in its bonds and beneath it. From the lowest, 200 more were tried on another learned potential. The lowest from a search that began on the surface as it was first made was a start and a candidate too. The lowest structures on like materials, at a lower coverage (repeated at other sites), at a neighbouring coverage (after a further search) and with other added elements were also tried here, first on a learned potential. The surface's own atoms could move, but none was added or lost. A structure didn't count if a molecule had come off (but for a hydride that hydrogen bonds hold), if two like added atoms had bonded, if one lay among the held atoms, or if it stood over 6 Å above the starting top. DFT calculated 21 of them and relaxed 18, with PET-MAD-S choosing the optimiser's steps. The lowest in this cell needn't be the real surface's form, nor one that it can reach.", "known_errors": "This surface's values haven't been checked against measurements. On elemental metals, r²SCAN+rVV10 overbound 14 measured adatoms by a mean 12% of their bonds (0.41 eV), and RPBE erred by 5%. Against nine measured enthalpies of reactions among main-group gases, the bare electronic energies were off by a mean 2% (0.16 eV) in r²SCAN+rVV10, 8% in RPBE, 5% in rev-vdW-DF2 and 2% in HSE06. Against four of tungsten's fluorides, which also lack spin–orbit coupling, r²SCAN+rVV10 overbound by a mean 7% (0.9 eV). Removal energies haven't been checked against measurements, and aren't etch rates. They can jump by several eV between coverages, with how well the hole heals. Of about 1,600 whose remaining atoms another calculation also reached, a fifth were over 10% lower with the rest in its lowest known form. RPBE's removal energies can be far below the others'. In one test each on Si, TiN and HfO₂, relaxing the slabs in RPBE at its own volume raised them by 1, 5 and 19% (up to 0.65 eV), which closed under a fifth of that difference. A second search, twice as hard and from another seed, ended over 0.05 eV a cell above or below the first in 3 of 78 plain overlayers, and in 33 of 76 rebuilt layers. Those 33 differed by a median 3% of the mean reaction energy (0.04 eV), and four by over 10%. On the same structures and one k-point, VASP differed from our DFT code by a mean 0.7% in both 173 reaction energies (0.01 eV) and 100 removal energies (0.03 eV). Lower structures can still have been missed. A rebuilt layer's shift of levels depends on the structure that its search ended in, which all the methods share. In 76 such layers a second search moved it by a mean 22% (0.24 eV) in r²SCAN+rVV10, and by up to 2 eV, with a change of sign. It moved 78 plain overlayers' shifts by a mean 4%, and seven of those by 0.05 to 0.5 eV.", "lowest_structure_in_r²SCAN+rVV10": "Back bonds broken in the cell: 5. Added atoms that lie beneath a neighbour, other than H on N, O or a halogen: 0. Atoms other than H, N, O, S and halogens that lie over 1.2 Å from the starting places that they best match: 1 Hf (up to 5.8 Å; 1 lifted by over 1.5 Å, and at most 2.1). Still whole: 0 of the 6 HBr. New bonds among the surface's own atoms: 4 Hf–O. Formed, and still on the surface: 1 H₂O (1 bonded to an atom of the surface).", "reaction_energies_eV (negative is downhill)": [{"reaction": "HBr(g) → HBr(surface, split or whole)", "mean_from_the_starting_surface": {"r²SCAN+rVV10": -1.78, "RPBE": -0.91, "rev-vdW-DF2": -1.52, "HSE06": -1.46}, "methods_on_its_sign": "they agree", "mean_from_3_to_6_in_the_cell": {"r²SCAN+rVV10": -1.35, "RPBE": -0.62, "rev-vdW-DF2": -1.13, "HSE06": -1.11}}], "taking_off_an_atom": {"about": "The energy to take one atom of the surface into the gas, alone or with ligands from within 5 Å. PET-MAD-S ranked up to 12 unlike atoms that have enough within that reach, mostly with only their own and the nearest others, and DFT relaxed what the easiest of those left behind. That had no further search, so each value is an upper bound on its reaction's energy in this cell. A lone atom was taken from a modified site. Bonds and moves are net changes, since a like atom can drop into the hole. Only these products were tried.", "from_this_surface": [{"leaves_as": "HfBr₄(g)", "its_unpaired_electrons_in_r²SCAN+rVV10": 0, "energy_eV": {"r²SCAN+rVV10": 4.06, "RPBE": 1.02, "rev-vdW-DF2": 3.32, "HSE06": 2.74}, "methods_on_the_sign": "they agree", "bonds_cut": {"Hf–O": 3, "Hf–Br": 3}, "its_ligands": "It had 3 of its 4 ligands, and took 1 from other atoms.", "atoms_tried": 2, "largest_move_of_the_rest_Å": 0.63}, {"leaves_as": "H₂O(g)", "its_unpaired_electrons_in_r²SCAN+rVV10": 0, "energy_eV": {"r²SCAN+rVV10": 1.19, "RPBE": 0.41, "rev-vdW-DF2": 1.0, "HSE06": 0.84}, "methods_on_the_sign": "they agree", "bonds_cut": {"Hf–O": 1}, "its_ligands": "It had 2 of its 2 ligands already.", "atoms_tried": 12, "largest_move_of_the_rest_Å": 0.18}]}, "the_modified_layer": {"about": "All in r²SCAN+rVV10, as means over each group. For the surface's own atoms, two numbers are the values before and after the modification. Bonds are judged by distance. A back bond joins two of the starting surface's atoms, other than H and terminal groups, and counts as broken once it's 25% longer or another atom has gone into it. ICOHP (more negative for a stronger covalent bond, and not a bond energy) and the bond order ICOBI come from our DFT code's own, still provisional projection, and compare only between bonds of the same elements. Bader's charges are left out where their basins are in doubt. Löwdin's depend on the projection, and show only trends.", "added_atoms": [{"atoms": "4 Br, bonded to 2 Hf", "height_over_those_Å": 1.91, "Bader_charge_e": -0.66, "Löwdin_charge_e": -0.32, "Br–Hf": {"length_Å": 2.856, "range_Å": [2.68, 3.03], "ICOHP_eV": -2.53, "ICOBI": 0.44}}, {"atoms": "2 Br, bonded to 1 Hf", "height_over_those_Å": 1.41, "Bader_charge_e": -0.66, "Löwdin_charge_e": -0.34, "Br–Hf": {"length_Å": 2.585, "range_Å": [2.55, 2.62], "ICOHP_eV": -4.49, "ICOBI": 0.8}}, {"atoms": "6 H, bonded to 1 O", "height_over_those_Å": 0.67, "Bader_charge_e": 0.62, "Löwdin_charge_e": 0.41, "H–O": {"length_Å": 0.97, "ICOHP_eV": -9.04, "ICOBI": 0.75}}], "lowest_and_highest_added_atom_over_the_starting_top_Å": [-1.1, 3.05], "mean_distance_to_the_nearest_like_added_atom_Å": {"H": 2.65, "Br": 3.67}, "the_surface's_atoms": [{"atoms": "5 Hf, bonded to 1 Br of the added atoms", "rise_Å": 0.02, "Bader_charge_e": [2.65, 2.69], "change_of_Löwdin_charge_e": -0.02, "back_bonds_an_atom": {"before": 5.4, "kept": 5.4, "new": {"O": 0.4}}, "kept_back_bonds": {"to": "O", "length_Å": [2.08, 2.119], "ICOHP_eV": [-5.39, -4.81], "ICOBI": [0.68, 0.582]}}, {"atoms": "1 Hf, bonded to 2 Br of the added atoms", "rise_Å": -0.16, "Bader_charge_e": [2.65, 2.67], "change_of_Löwdin_charge_e": -0.03, "back_bonds_an_atom": {"before": 6.0, "kept": 5.0, "broken": 1.0}, "kept_back_bonds": {"to": "O", "length_Å": [2.16, 2.112], "ICOHP_eV": [-4.64, -4.72], "ICOBI": [0.571, 0.577]}}, {"atoms": "1 lifted Hf, bonded to 3 Br of the added atoms", "rise_Å": 2.11, "Bader_charge_e": [2.65, 2.53], "change_of_Löwdin_charge_e": -0.31, "back_bonds_an_atom": {"before": 5.0, "kept": 1.0, "broken": 4.0, "new": {"O": 2.0}}, "kept_back_bonds": {"to": "O", "length_Å": [2.005, 2.15], "ICOHP_eV": [-6.49, -4.13], "ICOBI": [0.847, 0.525]}}, {"atoms": "4 O, bonded to 1 H of the added atoms", "rise_Å": -0.07, "Bader_charge_e": [-1.29, -1.31], "change_of_Löwdin_charge_e": -0.02, "back_bonds_an_atom": {"before": 2.2, "kept": 2.0, "broken": 0.2}, "kept_back_bonds": {"to": "Hf", "length_Å": [1.993, 2.116], "ICOHP_eV": [-6.63, -4.66], "ICOBI": [0.867, 0.545]}}, {"atoms": "1 O, bonded to 2 H of the added atoms", "rise_Å": 1.11, "Bader_charge_e": [-1.25, -1.24], "change_of_Löwdin_charge_e": 0.0, "back_bonds_an_atom": {"before": 2.0, "kept": 0.0, "broken": 2.0, "new": {"Hf": 1.0}}}], "broken_back_bonds_in_the_cell": 5}, "levels_eV": {"about": "The edges are the highest filled and lowest empty levels on the mesh, from the vacuum over the top face. The whole slab's are often states of its untreated back, so the upper half's take only levels with a third or more of their weight above about the starting slab's middle, and can jump by 1 eV or more as a level crosses that share. They are a thin slab's, which may be surface states, and aren't the bulk's ionisation energy or electron affinity.", "edges": {"r²SCAN+rVV10": {"before": {"whole_slab": [-7.71, -3.46], "upper_half": [-8.09, -3.24]}, "after": {"whole_slab": [-7.49, -3.52], "upper_half": [-7.49, -3.28]}}, "HSE06": {"before": {"whole_slab": [-8.45, -3.1], "upper_half": [-8.83, -2.92]}, "after": {"whole_slab": [-8.0, -3.13], "upper_half": [-8.0, -2.89]}}}, "rise_of_the_vacuum_level_over_the_held_atoms'_potential": {"r²SCAN+rVV10": 0.06, "RPBE": 0.12, "rev-vdW-DF2": 0.0, "HSE06": 0.03}}, "other_structures": {"others_that_r²SCAN+rVV10_relaxed_to_within_0.01_to_0.2_eV_a_cell": 5, "some_with_other_sites_or_bonds (which needn't be the next lowest)": [{"r²SCAN+rVV10_energy_above_this_one_eV_a_cell": 0.11, "added_atoms": "6 H bonded to 1 O; 3 Br bonded to 1 Hf; 3 Br bonded to 2 Hf. Broken bonds of the surface's own: 5. New ones: 4."}, {"r²SCAN+rVV10_energy_above_this_one_eV_a_cell": 0.78, "added_atoms": "6 H bonded to 1 O; 3 Br bonded to 1 Hf; 3 Br bonded to 2 Hf. Broken bonds of the surface's own: 0."}]}, "structure": {"about": "Relaxed in r²SCAN+rVV10, in Cartesian Å, and without its 56 deepest atoms.", "cell": [[10.179, 0.0, 0.0], [0.0, 10.368, 0.0], [0.0, 0.0, 29.0]], "added": ["Br 1.90 2.68 15.08", "Br 5.41 1.46 14.17", "Br 4.24 5.55 14.02", "H 10.09 1.67 13.64", "H 0.67 0.37 13.26", "Br 2.91 9.24 13.14", "Br 8.18 8.65 12.92", "H 7.32 1.64 12.91", "H 2.35 6.64 12.88", "H 5.86 9.45 12.53", "Br 7.59 5.36 12.15", "H 9.67 6.25 10.93"], "others": ["Hf 3.60 3.09 13.21", "O 10.01 0.85 13.14", "O 7.66 1.71 12.00", "O 2.25 4.03 11.99", "O 2.96 1.62 11.94", "O 2.30 6.61 11.91", "O 4.96 3.79 11.70", "O 5.66 9.38 11.58", "O 0.53 9.66 11.21", "Hf 9.02 0.29 11.12", "Hf 3.72 5.35 11.04", "Hf 4.03 0.19 11.02", "Hf 6.63 3.04 10.72", "Hf 1.57 8.13 10.71", "Hf 6.84 7.77 10.66", "Hf 1.77 2.69 10.56", "O 10.15 1.85 10.48", "O 5.10 6.72 10.44", "O 10.12 6.90 10.37", "O 5.26 1.54 10.25", "O 8.28 9.10 9.83", "O 3.21 9.12 9.82", "O 3.22 3.92 9.60", "O 8.15 3.83 9.57", "O 7.92 1.21 9.46", "O 2.76 6.44 9.40", "O 2.81 1.26 9.38", "O 7.72 6.59 9.25", "O 5.89 8.76 9.03", "O 5.78 3.72 8.95", "O 0.84 3.61 8.91", "O 0.92 8.61 8.78", "Hf 9.34 2.46 8.53", "Hf 4.31 7.53 8.51", "Hf 9.38 7.52 8.45", "Hf 4.35 2.38 8.42", "Hf 7.18 10.12 8.16", "Hf 7.20 4.96 8.07", "Hf 2.05 10.12 8.05", "Hf 2.08 4.96 8.02"]}, "run_times": ["r²SCAN+rVV10 relaxation of the starting surface in our DFT code, with other functionals' single points, 2 runs (96 atoms): 621 to 896 s each on 16 vCPUs (AMD EPYC).", "r²SCAN+rVV10 relaxations of a gas in our DFT code, with other functionals' single points, 3 runs (2 to 5 atoms): 159 to 800 s each on 8 vCPUs (AMD EPYC).", "relaxations with the treatment undone, on the learned potential PET-MAD-S (1.6): 49 s on 16 vCPUs (AMD EPYC 9755).", "HSE06 single points in our DFT code, from r²SCAN+rVV10's states, 2 runs (96 to 108 atoms): 2,019 to 5,467 s each on 32 vCPUs (AMD EPYC 9755, Intel Xeon).", "basin hopping on the learned potentials PET-MAD-XS and PET-MAD-S (1.6), 4 runs (108 atoms): 2,116 to 2,724 s each on 16 vCPUs (AMD EPYC, Intel Xeon).", "random changes to structures, with no calculation: 9 s on 4 vCPUs (AMD EPYC).", "relaxations with a learned potential, and not DFT, 5 runs (108 atoms): 2 to 41 s each on one shared H100.", "r²SCAN+rVV10 relaxations of a coverage's candidates in our DFT code, with other functionals' single points (108 atoms): 6,593 s on 16 vCPUs (Intel Xeon 6975P-C).", "r²SCAN+rVV10 relaxations of the surfaces that products leave behind, in our DFT code, with other functionals' single points (103 atoms): 1,904 s on 16 vCPUs (AMD EPYC)."]}